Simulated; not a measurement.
{"formula": "Ti3BiTe", "space_group": "P2_1/m", "property": "orbital make-up of the electronic states", "method": {"name": "r²SCAN, with Löwdin's projections of the states", "program": "our DFT code", "known_error": "In our tests on 61 crystals, our DFT code and VASP agreed within 0.05 eV on a centre and 1 point on a share nine times in ten, but another choice of orbitals often changes a share by 10 to 60% of itself, and typically moves a centre by 0.1 eV, or by 0.3 for an early metal's d and 0.7 for a metal's p."}, "notes": ["Our DFT code projects the states on free atoms' orbitals, made orthogonal by Löwdin's method, and our own script averages over energy, so counts and shares are approximate.", "A shell's centre is the mean energy of the middle 80% of its filled states, over all its element's atoms, and its marks are the means around their 10% and 90% points. Its count includes its share of the bonds, so a formally empty shell has one too.", "Energies are from the Fermi level, and states are counted down to −17 eV. A shell may have gaps between its marks, so its centre is a mean and needn't be a level. Weight in a distant band can pull a mark far out, and the centre too.", "Densities of states are of both spins, and are converged to about 5%, except beside narrow peaks and in dips. Those at the Fermi level are averaged over about 0.1 eV, so beside a steep edge they take in its tail.", "The rest of the states lies in shells that aren't named, such as most elements' outer s, or in no orbital, as between the atoms. Most metals' empty p shells aren't projected on, so their neighbours' counts and shares take in part of that weight.", "These states are calculated without spin–orbit coupling, which would split Bi 6p and Te 5p.", "The remaining notes are on the crystal's structure and ground state.", "r²SCAN can give a metal moments that are too large, or that the real one lacks, and can choose the wrong order."], "structure": {"cell": {"a": 7.188, "b": 3.746, "c": 8.124, "beta": 96.56}, "sites": [["Ti", "2e", 0.0169, 0.25, 0.3122], ["Ti", "2e", 0.1313, 0.25, 0.9335], ["Ti", "2e", 0.5763, 0.25, 0.1423], ["Bi", "2e", 0.7257, 0.25, 0.8159], ["Te", "2e", 0.2581, 0.25, 0.6149]], "relaxed_in": "r²SCAN", "starting_structure": "a calculated one from the Alexandria database"}, "values": {"filled_shells": {"Ti 3d": {"electrons_per_atom": 3.0, "centre_eV": -1.54, "lower_mark_eV": -4.3, "upper_mark_eV": -0.4}, "Bi 6s": {"electrons_per_atom": 1.7, "centre_eV": -11.68, "lower_mark_eV": -12.3, "upper_mark_eV": -8.9}, "Bi 6p": {"electrons_per_atom": 3.7, "centre_eV": -3.4, "lower_mark_eV": -5.4, "upper_mark_eV": -1.6}, "Te 5s": {"electrons_per_atom": 1.7, "centre_eV": -12.46, "lower_mark_eV": -13.0, "upper_mark_eV": -9.5}, "Te 5p": {"electrons_per_atom": 4.5, "centre_eV": -4.17, "lower_mark_eV": -5.7, "upper_mark_eV": -2.3}}, "states_at_the_fermi_level_per_eV_per_atom": 0.58, "mean_states_per_eV_per_atom_in_ranges_from_the_fermi_level": {"−1.5 to 0 eV": 0.93, "−0.3 to 0 eV": 0.53, "0 to 0.3 eV": 0.66, "0 to 1.5 eV": 1.09}, "shares_at_the_fermi_level_percent": {"Ti 3d": 86, "Bi 6p": 4, "Te 5p": 3, "the rest": 6}, "states_at_the_fermi_level_per_eV_per_atom_of_its_element": {"Ti 3d": 0.83, "Bi 6s": 0.008, "Bi 6p": 0.12, "Te 5s": 0.009, "Te 5p": 0.088}}, "ground_state": {"method": "r²SCAN", "program": "our DFT code", "energy_above_hull_meV_per_atom": 35, "magnetic_order": "antiferromagnetic"}, "notes_on_the_results": {"notes": ["Within 1.5 eV of the Fermi level the density of states, per eV and atom and averaged over about 0.1 eV, is highest (1.52) at −1.10 eV. It stays above half of that from −1.43 to −0.63 eV. Within 1.5 eV of the Fermi level it is lowest (0.37) at the lower end of that range."]}, "run_times": {"this_property": ["Our DFT code, r²SCAN single point with density of states (20 atoms, 120 k-points, 756-point k-mesh for the density of states, spin-polarised): 7.0 min on 16 vCPUs (AMD EPYC)."]}}